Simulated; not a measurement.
{"formula": "HfAu4Al2", "space_group": "R-3m", "property": "Bader charges", "method": {"name": "r²SCAN, with Bader's analysis of the density", "program": "our DFT code", "known_error": "In our tests on over 100 crystals, our DFT code's and VASP's mean charges of an element differed by 0.01 e in the median, and by about 0.3 e at most, in perchlorates, where our DFT code's match a calculation with all the electrons."}, "notes": ["Sites are numbered by element in the order of the structure's list, and are given only where an element's atoms differ by 0.05 e or more.", "A Bader charge is not an oxidation state: in a salt it's usually smaller, and in an alloy it also counts how the atoms share the space.", "Our own script averages the atoms' charges, and gives any maximum of the density on a bond between two like atoms of a non-metal or metalloid to those atoms.", "Electrons between the atoms, as in an electride, count as an atom's unless the density has a maximum there.", "The values leave out spin–orbit coupling."], "structure": {"cell": {"a": 4.345, "c": 23.311}, "sites": [["Hf", "3a", 0, 0, 0], ["Au", "6c", 0, 0, 0.1318], ["Au", "6c", 0, 0, 0.3929], ["Al", "6c", 0, 0, 0.2443]], "relaxed_in": "r²SCAN", "starting_structure": "a calculated one from the Alexandria database"}, "values": {"mean_charges_e": {"Hf": 1.85, "Au": -1.4, "Al": 1.88}, "charges_of_unlike_sites_e": {"Au1": -1.0, "Au2": -1.8}, "mean_basin_volumes_Å3": {"Hf": 13.6, "Au": 25.0, "Al": 6.8}}, "ground_state": {"method": "r²SCAN", "program": "our DFT code", "energy_above_hull_meV_per_atom": 72, "magnetic_order": "none"}, "run_times": {"this_property": ["Our DFT code, r²SCAN single point with Bader charges (7 atoms, 864 k-points): 22 s on 4 vCPUs (AMD EPYC)."]}}